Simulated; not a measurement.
{"series": "Guests put into the same voids of amorphous W₂N, in which only the guest changes", "guest": "Ta", "host": "amorphous W₂N", "what": "One extra Ta atom, put in turn into each cell's roomiest void and the roomiest that lies 4.5 Å or more from that, and the lowest way that was found out of the place in which it comes to rest. That can be the site of a host atom, which it has pushed away. These are single hops, often uphill or with neighbours moving too, and not a path across the film.", "method": "Plane-wave PAW DFT in our DFT code, in neutral cells at the host's own lattice, with a Gaussian smearing of 0.1 eV and no vibrational terms. r²SCAN relaxed the atoms to about 0.025 eV/Å, and ran climbing-image elastic bands to 0.06, at the one k-point (¼, ¼, ¼) and without the program's default test that a top has only one unstable direction. Its energies are single points with a search for lower electronic states, on a shifted 2×2×2 mesh, with a smooth cutoff centred on 510 eV, and are extrapolated to no smearing. PBEsol and RPBE have the same structures, scaled to the host's volume in that functional, with no relaxation or search of their own, so a very low barrier can come out negative. They start from r²SCAN's state, or for a foreign guest from V to Ni afresh, with a moment on it.", "search": "The learned potential PET-MAD-S 1.6 let the guest fall, up to six times, to any lower state that it found within 2 Å or behind a barrier under 0.3 eV. It then pulled it in up to 16 directions until it rested in a well 2 Å or more away, and relaxed up to six of those paths. r²SCAN ran up to four of the lowest. From r²SCAN's start, another learned potential then made bands to up to 32 points around the guest, and r²SCAN ran up to three of the lowest. Where r²SCAN met a lower start, both searches proposed again from there, for up to six rounds in all. r²SCAN's lowest band from the last start that moves the guest 1.8 Å or more is given, with any that ends in a well preferred.", "definitions": "The solution energy is the cell's with the guest, less the host's and that of an atom of the guest's element. Where the host relaxed to a lower state once the guest was taken out, that state is the reference (host_settled_by_eV). The barrier is the path's top over its start, and the top over the element is the sum of those two. Any settling of the glass along the path counts in its top and end. An element's reference is its crystal, relaxed in each functional: body-centred cubic Ta. A rate is (kT/h) exp(−barrier/kT), with that prefactor assumed, for a guest that is already at the start. It ignores the hop back, and so is no rate of diffusion. Neighbours lie within 0.45 Å of the sum of the two covalent radii. Charges and volumes are Bader's, and are null where the program warned of unstable basins at or beside the guest, and for Be, whose charges proved erratic. Moments are Hirshfeld's, and in a host that is otherwise no magnet a small one on the cell alone may be an artefact. atoms_near lists those within 3.6 Å of the guest, by their x, y and z from it in Å. band is at the one k-point, and gives each image's distance of the guest from its start in Å, and its energy in eV. Of the other bands, an unfinished one was usually stopped as too high, so its top is no saddle, and one to no well ends under 0.05 eV below its top. band's_warnings are the program's own codes. estimated_change_at_a_relaxed_volume_eV comes from the pressures and the bulk modulus, and isn't included in any value.", "lab_check": "This missed its check. It rests on three loose measurements of Cu's activation energy, with a mark of 25% on average. The last probably includes the energy of solution, and our mean top over the element is 58% under it. We found no value that we could use for amorphous Ta–N, Ta–Si–N, Ti–Si–N, W–N or a carbide. In 32 scored cases in metallic glasses the same barrier was on average 53% off, and too low in all. So these single hops' barriers and rates shouldn't be taken for those of long-range diffusion. No solution energy was checked.", "known_errors": "Sites differ, so in nitrides and carbides a case's mean solution energy has a standard error of about 0.24 eV (34% of its typical size), and its mean barrier one of 0.23 eV (18%). In other hosts those are 0.16 eV (26%) and 0.18 eV (16%). A missed path leaves a barrier too high, and a missed site leaves a solution energy too high and usually its barrier too low. A settling of the glass that no run exposed counts as binding, and leaves a solution energy too low. The later rounds of the search lowered the first round's top by over 0.1 eV in 161 of 791 voids. In 5% of hops the motion across the top is chiefly the host's, so the barrier of the guest's own step may differ. In 15 cases, a search twice as hard from another seed moved 90 solution energies by a mean of 0.24 eV (31% of their mean size): 22 down and 14 up by over 0.1 eV, and at worst by 2.0. It moved 88 barriers by a mean of 0.29 eV (22% of their mean size): 22 down and 24 up by over 0.1 eV, and at worst by 2.5. It moved those 15 cases' mean barriers by a mean of 0.16 eV (12% of their mean size). Going from the one k-point to the mesh moved 1309 barriers of voids and vacancies by a mean of 0.05 eV (5% of their mean size), and a 3×3×3 mesh then moved 16 voids' barriers by a mean of 0.02 eV (1% of their mean size). VASP's r²SCAN, on the same structures, differed from 23 barriers by a mean of 0.005 eV (0.5% of their mean size). The test of a top's order left 13 voids' barriers unchanged, 12 of them in metallic glasses. Three more, in trial cells of nitrides, gave no comparison, as the repeat found a lower start. No larger cell was tried.", "the_host": {"cells": "3 periodic cells with no surface, chosen from four or five for a low energy and no strong Bragg peak, though so small a cell can be partly ordered or demixed. Learned potentials quenched them from the melt (PET-MAD-S 1.6 at about 300 K/ps), with springs to keep hot anions from pairing. The learned PET-MAD-S 1.6 annealed each briefly and kept whichever of 520 or more local disturbances, swaps of unlike atoms among them, lowered it, and r²SCAN relaxed it to about zero stress. Such a glass can still settle further, and a deposited film can be more porous, less pure or crystalline.", "atoms_in_a_cell": {"N": 36, "W": 72}, "in_r²SCAN_without_spin": {"density_g_cm3": 16.05, "one_cell's_rough_bulk_modulus_GPa": 280, "states_at_the_Fermi_level_per_eV_and_atom": 0.44, "mean_Bader_charges_e": {"N": -1.51, "W": 0.76}}}, "over_the_voids": {"solution_energy_eV": {"count": 6, "mean": {"PBEsol": -0.71, "RPBE": -0.32}, "r²SCAN's_range": [-1.33], "r²SCAN's_standard_error": 0.25, "methods'_agreement_beyond_0.05_eV": {"on_each_member's_sign": {"agree": 5, "disagree": 0, "too_close_to_tell": 1}, "on_each_pair's_order": {"agree": 12, "disagree": 2, "too_close_to_tell": 1}}}, "barrier_eV": {"count": 6, "mean": {"r²SCAN": 1.8, "PBEsol": 1.77, "RPBE": 1.64}, "r²SCAN's_standard_error": 0.39, "methods'_agreement_beyond_0.05_eV": {"on_each_member's_sign": {"agree": 6, "disagree": 0}, "on_each_pair's_order": {"agree": 10, "disagree": 4, "too_close_to_tell": 1}}}, "top_over_the_element_eV": {"count": 6, "mean": {"r²SCAN": 1.27, "PBEsol": 1.06, "RPBE": 1.32}, "r²SCAN's_range": [-0.04], "r²SCAN's_standard_error": 0.42, "methods'_agreement_beyond_0.05_eV": {"on_each_member's_sign": {"agree": 5, "disagree": 1}, "on_each_pair's_order": {"agree": 14, "disagree": 1}}}}, "voids": [{"cell": 1, "solution_energy_eV": {"r²SCAN": -1.33, "PBEsol": -1.82, "RPBE": -1.07}, "barrier_eV": {"r²SCAN": 1.3, "PBEsol": 1.37, "RPBE": 1.22}, "top_over_the_element_eV": {"r²SCAN": -0.04, "PBEsol": -0.45, "RPBE": 0.15}, "end_over_start_eV": {"r²SCAN": 0.26, "PBEsol": 0.42, "RPBE": 0.25}, "log10_of_the_hop's_rate_per_s": {"100 °C": {"r²SCAN": -4.6, "PBEsol": -5.7, "RPBE": -3.6, "spread": 2.1}, "400 °C": {"r²SCAN": 3.4, "PBEsol": 2.9, "RPBE": 4.0, "spread": 1.1}}, "in_r²SCAN": {"start's_distance_from_the_void_Å": 0.3, "at_the_start": {"neighbours": {"N": {"count": 5, "shortest_Å": 1.97, "mean_Å": 2.29}, "W": {"count": 10, "shortest_Å": 2.84, "mean_Å": 3.09}}, "charge_e": 1.82, "volume_Å³": 12.3, "moment_μB": 0.0}, "host_atoms_displaced_over_1_Å_at_the_start": {}, "rise_in_the_cell's_pressure_on_insertion_GPa": 0.22, "estimated_change_at_a_relaxed_volume_eV": {"solution_energy": 0.0, "barrier": -0.01}, "at_the_top": {"neighbours": {"N": {"count": 4, "shortest_Å": 2.0, "mean_Å": 2.14}, "W": {"count": 12, "shortest_Å": 2.77, "mean_Å": 3.25}}, "charge_e": 1.8, "volume_Å³": 13.4, "moment_μB": 0.0, "atoms_near": "N 0.13 1.91 -0.58; N -0.82 -0.09 1.92; N 0.78 -1.98 -0.11; N 0.22 -0.52 -2.28; W -0.58 -2.31 1.43; W 1.97 -1.25 -1.62; W -1.36 2.51 0.69; N 1.40 1.37 2.32; W 1.32 1.44 -2.37; W 0.84 -0.40 3.08; W -2.78 -0.72 1.50; W 1.63 2.69 0.80; W 2.35 -2.02 1.35; W -3.29 1.08 -0.26; N -2.44 1.38 -2.06; W -1.21 0.40 -3.25"}, "moving_most_across_the_top": "the guest", "at_the_end": {"neighbours": {"N": {"count": 4, "shortest_Å": 2.05, "mean_Å": 2.08}, "W": {"count": 9, "shortest_Å": 2.75, "mean_Å": 2.98}}, "charge_e": 1.82, "volume_Å³": 12.0, "moment_μB": 0.0}, "jump_Å": 2.06, "neighbours_left_behind": 9, "other_atoms_that_moved_over_1_Å": [], "band": [[0.0, 0.0], [0.1, 0.44], [0.3, 0.45], [0.5, 0.66], [1.1], [1.8, 0.46], [2.1, 0.2]], "other_bands'_tops_eV": ["1.17", "2.95 (unfinished)", "4.33 (unfinished)"], "moved_with_spin": false, "rise_in_the_cell's_pressure_from_start_to_top_GPa": 0.59}}, {"cell": 1, "took_the_site_of_a_host_atom": "W", "solution_energy_eV": {"r²SCAN": -0.57, "PBEsol": -0.44, "RPBE": -0.38}, "barrier_eV": {"r²SCAN": 1.6, "PBEsol": 1.38, "RPBE": 1.68}, "top_over_the_element_eV": {"r²SCAN": 1.03, "PBEsol": 0.94, "RPBE": 1.3}, "end_over_start_eV": {"r²SCAN": 0.31, "PBEsol": -0.04, "RPBE": 0.38}, "log10_of_the_hop's_rate_per_s": {"100 °C": {"r²SCAN": -8.7, "PBEsol": -5.7, "RPBE": -9.8, "spread": 4.1}, "400 °C": {"r²SCAN": 1.2, "PBEsol": 2.8, "RPBE": 0.6, "spread": 2.2}}, "in_r²SCAN": {"start's_distance_from_the_void_Å": 2.5, "at_the_start": {"neighbours": {"N": {"count": 4, "shortest_Å": 2.09, "mean_Å": 2.16}, "W": {"count": 10, "shortest_Å": 2.62, "mean_Å": 2.99}}, "charge_e": 1.62, "volume_Å³": 12.2, "moment_μB": 0.0}, "host_atoms_displaced_over_1_Å_at_the_start": {"N": 1, "W": 1}, "rise_in_the_cell's_pressure_on_insertion_GPa": 2.24, "estimated_change_at_a_relaxed_volume_eV": {"solution_energy": -0.08, "barrier": 0.05}, "at_the_top": {"neighbours": {"N": {"count": 6, "shortest_Å": 2.02, "mean_Å": 2.33}, "W": {"count": 8, "shortest_Å": 2.75, "mean_Å": 3.13}}, "charge_e": 2.07, "volume_Å³": 12.1, "moment_μB": 0.0}, "moving_most_across_the_top": "the guest", "at_the_end": {"neighbours": {"N": {"count": 6, "shortest_Å": 2.12, "mean_Å": 2.26}, "W": {"count": 8, "shortest_Å": 2.76, "mean_Å": 3.03}}, "charge_e": 1.97, "volume_Å³": 11.8, "moment_μB": 0.0}, "jump_Å": 2.06, "neighbours_left_behind": 7, "other_atoms_that_moved_over_1_Å": ["N 1.3"], "band": [[0.0, 0.0], [0.0, 0.04], [0.1, 0.1], [0.5, 0.64], [1.2, 1.48], [1.6, 1.57], [2.0, 1.21], [1.9, 1.35], [1.9, 1.41], [2.0, 0.59], [2.1, 0.16]], "other_bands'_tops_eV": ["1.78", "1.78 (unfinished)", "5.26 (unfinished)"], "moved_with_spin": false, "rise_in_the_cell's_pressure_from_start_to_top_GPa": -0.95}}, {"cell": 2, "doubts": ["Some of these results are doubtful; see the notes after them."], "solution_energy_eV": {"r²SCAN": -0.33, "PBEsol": -0.55, "RPBE": 0.02}, "barrier_eV": {"r²SCAN": 1.45, "RPBE": 1.06}, "top_over_the_element_eV": {"r²SCAN": 1.12, "PBEsol": 1.3, "RPBE": 1.08}, "end_over_start_eV": {"r²SCAN": 0.56, "PBEsol": 0.86, "RPBE": 0.33}, "log10_of_the_hop's_rate_per_s": {"100 °C": {"r²SCAN": -6.7, "PBEsol": -12.1, "RPBE": -1.5, "spread": 10.6}, "400 °C": {"r²SCAN": 2.3, "PBEsol": -0.7, "RPBE": 5.2, "spread": 5.9}}, "host_settled_by_eV": {"r²SCAN": 0.68}, "in_r²SCAN": {"start's_distance_from_the_void_Å": 0.6, "at_the_start": {"neighbours": {"N": {"count": 4, "shortest_Å": 2.07, "mean_Å": 2.13}, "W": {"count": 12, "shortest_Å": 2.89, "mean_Å": 3.13}}, "charge_e": 1.72, "volume_Å³": 12.1, "moment_μB": 0.0, "atoms_near": "N -1.84 0.38 0.87; N 1.37 -1.51 0.37; N 1.79 1.03 -0.21; N -0.66 -1.86 -1.20; N 1.60 -0.94 -2.21; W 1.30 2.09 1.52; W -1.45 -0.46 -2.46; W -2.38 -1.65 0.06; W 1.49 1.18 -2.21; W -0.83 0.70 2.74; N -1.02 -2.38 1.45; W 2.69 -0.24 1.29; W 0.79 -1.77 2.43; W -1.60 2.62 0.88; N 1.32 0.48 2.94; W -3.08 0.87 -0.83; W -0.79 2.58 -1.95; W 0.23 -3.34 0.10; N -0.01 3.34 -0.09; N -0.31 0.96 -3.22"}, "host_atoms_displaced_over_1_Å_at_the_start": {}, "rise_in_the_cell's_pressure_on_insertion_GPa": 1.08, "estimated_change_at_a_relaxed_volume_eV": {"solution_energy": -0.01, "barrier": -0.23}, "at_the_top": {"neighbours": {"N": {"count": 5, "shortest_Å": 2.04, "mean_Å": 2.15}, "W": {"count": 8, "shortest_Å": 2.77, "mean_Å": 2.98}}, "charge_e": 1.98, "volume_Å³": 11.7, "moment_μB": 0.0}, "moving_most_across_the_top": "N, 3.2 Å from the guest", "at_the_end": {"neighbours": {"N": {"count": 6, "shortest_Å": 2.03, "mean_Å": 2.25}, "W": {"count": 9, "shortest_Å": 2.79, "mean_Å": 3.09}}, "charge_e": 2.11, "volume_Å³": 11.2, "moment_μB": 0.0}, "jump_Å": 2.23, "neighbours_left_behind": 8, "other_atoms_that_moved_over_1_Å": ["W 2.0", "W 1.0"], "band": [[0.0, 0.0], [0.1, 0.66], [0.5, 0.71], [0.8, 0.87], [1.1, 0.87], [1.2, 0.57], [1.2, 1.0], [1.9, 1.45], [1.9, 1.01], [2.3, 1.18], [2.2, 0.47]], "other_bands'_tops_eV": ["1.88 (unfinished)", "1.97 (unfinished)", "5.31 (unfinished)"], "moved_with_spin": false, "rise_in_the_cell's_pressure_from_start_to_top_GPa": 3.08}, "notes_on_the_results": {"doubts": ["The host settled by 0.7 eV around this guest, so its cell is no longer quite the one that other guests met."]}}, {"cell": 2, "took_the_site_of_a_host_atom": "W", "doubts": ["Some of these results are doubtful; see the notes after them."], "solution_energy_eV": {"r²SCAN": -0.73, "PBEsol": -0.72, "RPBE": -0.67}, "barrier_eV": {"PBEsol": 3.48, "RPBE": 3.47}, "top_over_the_element_eV": {"PBEsol": 2.75, "RPBE": 2.81}, "end_over_start_eV": {"PBEsol": 1.51, "RPBE": 1.58}, "log10_of_the_hop's_rate_per_s": {"100 °C": {"r²SCAN": -37.6, "PBEsol": -34.0, "RPBE": -34.0, "spread": 3.6}, "400 °C": {"r²SCAN": -14.8, "PBEsol": -12.9, "RPBE": -12.9, "spread": 1.9}}, "in_r²SCAN": {"start's_distance_from_the_void_Å": 2.3, "at_the_start": {"neighbours": {"N": {"count": 4, "shortest_Å": 2.03, "mean_Å": 2.08}, "W": {"count": 11, "shortest_Å": 2.72, "mean_Å": 3.18}}, "charge_e": 1.83, "volume_Å³": 12.1, "moment_μB": 0.0, "atoms_near": "N -1.39 0.59 -1.37; N 1.89 -0.68 -0.48; N 0.16 1.97 0.61; N -0.17 -0.25 2.12; W -1.12 -1.99 1.48; W 1.27 -2.55 0.21; W -2.07 -1.29 -1.65; W -0.76 1.72 2.37; W 2.33 1.07 -1.64; W -0.36 1.93 -2.53; W -2.68 1.76 -0.25; W 2.98 -0.23 1.21; N 2.97 1.63 0.39; N -2.83 -2.16 0.27; W 0.47 -2.45 -2.55; W 1.28 -1.34 3.08"}, "host_atoms_displaced_over_1_Å_at_the_start": {"N": 2, "W": 2}, "rise_in_the_cell's_pressure_on_insertion_GPa": 4.09, "estimated_change_at_a_relaxed_volume_eV": {"solution_energy": -0.28, "barrier": 0.01}, "at_the_top": {"neighbours": {"N": {"count": 3, "shortest_Å": 1.97, "mean_Å": 2.08}, "W": {"count": 10, "shortest_Å": 2.67, "mean_Å": 3.25}}, "charge_e": 1.77, "volume_Å³": 13.3, "moment_μB": 0.0}, "moving_most_across_the_top": "the guest", "at_the_end": {"neighbours": {"N": {"count": 4, "shortest_Å": 2.04, "mean_Å": 2.15}, "W": {"count": 11, "shortest_Å": 2.81, "mean_Å": 3.17}}, "charge_e": 1.77, "volume_Å³": 12.8, "moment_μB": 0.0}, "jump_Å": 2.71, "neighbours_left_behind": 8, "other_atoms_that_moved_over_1_Å": ["W 2.1", "N 1.5", "N 1.1"], "band": [[0.0, 0.0], [0.2, 0.34], [0.2, 1.37], [0.1, 1.25], [0.2, 1.77], [1.4, 3.49], [2.1, 2.78], [2.2, 2.41], [2.2, 1.9], [2.5, 1.82], [2.7, 1.59]], "other_bands'_tops_eV": ["2.93 (to no well)", "2.98 (unfinished)", "3.95 (unfinished)", "4.11 (unfinished)"], "moved_with_spin": false, "rise_in_the_cell's_pressure_from_start_to_top_GPa": -0.11}, "notes_on_the_results": {"doubts": ["Another band, which didn't settle, lay lower."]}}, {"cell": 3, "doubts": ["Some of these results are doubtful; see the notes after them."], "solution_energy_eV": {"r²SCAN": -0.77, "RPBE": -0.41}, "barrier_eV": {"r²SCAN": 1.53, "PBEsol": 1.5, "RPBE": 1.42}, "top_over_the_element_eV": {"r²SCAN": 0.76, "PBEsol": 0.34, "RPBE": 1.01}, "end_over_start_eV": {"r²SCAN": 1.49, "PBEsol": 1.48, "RPBE": 1.43}, "log10_of_the_hop's_rate_per_s": {"100 °C": {"r²SCAN": -7.8, "PBEsol": -7.4, "RPBE": -6.3, "spread": 1.5}, "400 °C": {"r²SCAN": 1.7, "PBEsol": 1.9, "RPBE": 2.5, "spread": 0.8}}, "in_r²SCAN": {"start's_distance_from_the_void_Å": 2.7, "at_the_start": {"neighbours": {"N": {"count": 4, "shortest_Å": 2.03, "mean_Å": 2.08}, "W": {"count": 11, "shortest_Å": 2.73, "mean_Å": 3.11}}, "charge_e": 1.75, "volume_Å³": 12.1, "moment_μB": 0.0, "atoms_near": "N 0.51 -1.91 -0.45; N -0.31 1.11 -1.69; N 1.32 -0.16 1.62; N -2.03 0.69 0.07; W -2.01 -0.31 1.82; W -2.01 0.01 -1.94; W 2.53 1.26 0.59; W 2.24 -1.83 0.63; W 0.28 1.41 2.64; W 0.34 2.84 -1.11; W -0.77 -2.83 0.95; W -0.82 -2.35 -1.88; N 0.39 -1.08 -3.09; W -1.86 2.58 0.90; W 0.36 -1.69 3.03; N -0.75 -0.13 3.43"}, "host_atoms_displaced_over_1_Å_at_the_start": {"N": 2, "W": 2}, "rise_in_the_cell's_pressure_on_insertion_GPa": 0.8, "estimated_change_at_a_relaxed_volume_eV": {"solution_energy": -0.01, "barrier": -0.02}, "at_the_top": {"neighbours": {"N": {"count": 5, "shortest_Å": 1.98, "mean_Å": 2.13}, "W": {"count": 8, "shortest_Å": 2.63, "mean_Å": 3.0}}, "charge_e": 1.93, "volume_Å³": 11.4, "moment_μB": 0.0}, "moving_most_across_the_top": "the guest", "at_the_end": {"neighbours": {"N": {"count": 5, "shortest_Å": 1.98, "mean_Å": 2.1}, "W": {"count": 7, "shortest_Å": 2.62, "mean_Å": 2.92}}, "charge_e": 1.95, "volume_Å³": 11.0, "moment_μB": 0.0}, "jump_Å": 2.26, "neighbours_left_behind": 8, "other_atoms_that_moved_over_1_Å": [], "band": [[0.0, 0.0], [0.1, 0.23], [0.4, 0.77], [1.0, 1.03], [1.4, 0.78], [1.4, 0.68], [1.5, 0.6], [1.6, 1.06], [2.1, 1.6], [2.3, 1.46]], "other_bands'_tops_eV": ["1.79", "3.20 (unfinished)", "3.72 (unfinished)"], "moved_with_spin": false, "rise_in_the_cell's_pressure_from_start_to_top_GPa": 0.57}, "notes_on_the_results": {"doubts": ["The end lies under 0.05 eV below the top, on the band or in the single points, so the guest may fall straight back."]}}, {"cell": 3, "doubts": ["Some of these results are doubtful; see the notes after them."], "barrier_eV": {"PBEsol": 1.05, "RPBE": 1.0}, "end_over_start_eV": {"r²SCAN": 0.44, "PBEsol": 0.25, "RPBE": 0.79}, "log10_of_the_hop's_rate_per_s": {"100 °C": {"r²SCAN": -3.3, "PBEsol": -1.3, "RPBE": -0.6, "spread": 2.7}, "400 °C": {"r²SCAN": 4.2, "PBEsol": 5.3, "RPBE": 5.7, "spread": 1.5}}, "host_settled_by_eV": {"r²SCAN": 0.22}, "in_r²SCAN": {"start's_distance_from_the_void_Å": 1.1, "at_the_start": {"neighbours": {"N": {"count": 4, "shortest_Å": 1.98, "mean_Å": 2.15}, "W": {"count": 11, "shortest_Å": 2.67, "mean_Å": 3.03}}, "charge_e": 1.54, "volume_Å³": 12.4, "moment_μB": 0.0, "atoms_near": "N -0.32 0.15 -1.95; N 1.05 1.13 1.41; N -1.67 1.34 0.14; N 0.04 -1.57 1.81; W -1.48 -2.13 0.63; W -0.81 1.70 2.06; W 1.52 1.47 -1.94; W -2.31 0.65 -1.61; W 2.80 0.38 0.73; W 1.65 -2.27 0.80; W -0.90 -1.89 -2.20; W 1.09 -0.23 2.96; W 2.29 -1.32 -1.91; W -3.06 0.20 1.27; W 0.54 3.46 -0.04; N 1.52 -3.03 -1.06"}, "host_atoms_displaced_over_1_Å_at_the_start": {"N": 3, "W": 1}, "rise_in_the_cell's_pressure_on_insertion_GPa": 3.25, "estimated_change_at_a_relaxed_volume_eV": {"solution_energy": -0.25, "barrier": -0.01}, "at_the_top": {"neighbours": {"N": {"count": 4, "shortest_Å": 1.97, "mean_Å": 2.19}, "W": {"count": 11, "shortest_Å": 2.73, "mean_Å": 3.07}}, "charge_e": 1.53, "volume_Å³": 12.6, "moment_μB": 0.0, "atoms_near": "N -0.36 0.09 -1.93; N 0.98 1.37 1.25; N -1.83 1.18 0.18; N -0.01 -1.72 1.83; W -1.53 -2.18 0.63; W 2.69 0.40 0.74; W -0.82 1.91 1.93; W 1.53 -2.29 0.66; W 1.50 1.42 -2.02; W -2.38 0.55 -1.63; W -0.91 -1.92 -2.21; W 2.26 -1.35 -1.93; W 0.54 3.23 -0.10; W -3.17 0.14 1.33; N -0.71 0.38 3.40; N 1.42 -3.08 -1.17"}, "moving_most_across_the_top": "N, 4.1 Å from the guest", "at_the_end": {"neighbours": {"N": {"count": 4, "shortest_Å": 1.99, "mean_Å": 2.09}, "W": {"count": 9, "shortest_Å": 2.75, "mean_Å": 3.01}}, "charge_e": 1.77, "volume_Å³": 12.4, "moment_μB": 0.0}, "jump_Å": 2.22, "neighbours_left_behind": 5, "other_atoms_that_moved_over_1_Å": ["W 1.7", "N 1.5", "W 1.4", "W 1.1", "N 1.0"], "band": [[0.0, 0.0], [0.1, 0.41], [0.0, 0.43], [0.1, 1.27], [0.2, 0.09], [0.6, 0.53], [1.1, 0.49], [1.2, 0.45], [1.5, 0.7], [2.1, 0.36], [2.2, 0.61]], "band's_warnings": ["neb_end_point"], "other_bands'_tops_eV": ["1.58", "1.80", "1.97 (unfinished)", "2.09 (unfinished)", "3.49 (unfinished)"], "moved_with_spin": false, "rise_in_the_cell's_pressure_from_start_to_top_GPa": 0.1}, "notes_on_the_results": {"doubts": ["The motion across the top is chiefly that of other atoms, so the barrier of the hopping atom's own step may differ."]}}], "run_times": ["a search for paths on the learned potential PET-MAD-S 1.6 (109 atoms): 9,260 s on 16 vCPUs (AMD EPYC).", "r²SCAN relaxations and elastic bands in our DFT code, for a guest in a void, 18 runs (109 atoms): 31 to 136 s each on one H200.", "searches for saddles and their ends with a learned potential, and not DFT, 9 runs (109 atoms): 20 to 203 s each on one shared H100.", "searches for lower electronic states, and single points in r²SCAN, PBEsol and RPBE, in our DFT code, 11 runs (108 to 109 atoms): 31 to 90 s each on one H200.", "a search for paths on the learned potential PET-MAD-S 1.6, 3 runs (109 atoms): 1,883 to 2,480 s each on 4 vCPUs (AMD EPYC).", "r²SCAN relaxation of an element's crystal in our DFT code (1 atoms): 11 s on 8 vCPUs (AMD EPYC).", "PBEsol relaxation of an element's crystal in our DFT code (1 atoms): 8 s on 8 vCPUs (AMD EPYC).", "RPBE relaxation of an element's crystal in our DFT code (1 atoms): 9 s on 8 vCPUs (AMD EPYC)."]}